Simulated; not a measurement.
{"material": "amorphous SiO₂/largely crystalline HfO₂ with an oxide layer of 50% Cs and 50% Hg", "family": "dipole layers between amorphous silica and largely crystalline hafnia", "design": {"dopant": "Hg", "codopant": "Cs", "share": 50}, "added_cations_1e14_per_cm2": {"Cs": 3.63, "Hg": 3.63}, "method": "Learned potentials made this structure. NEP89 quenched the two films, and PET-MAD relaxed them, and then, with every mass set to 25 u, melted the middle of the stack at 5000 K, held it at 3200 K for 4.5 ps, cooled it to 1400 K in 9 ps and then to 100 K, and relaxed it. r²SCAN at 500 eV (PAW, Γ point, dipole correction) then relaxed it for up to 12 steps, towards 0.12 eV/Å. Atoms tagged 0 stayed where the potentials put them, and those tagged 2 moved as one body. The undoped stacks' and crystalline oxides' values were calculated beforehand in the DFT code, with the same PAW files. A threshold shift is the vacuum step of a blank, which is the same stack with a layer of HfO₂, less this stack's.", "check_against_measurements": "This method missed its check: for six elements, differences between mean shifts were 0.32 V off, where 0.25 was allowed and predicting no change gives 0.44. That supports a large change's direction, and not its size. The other quantities are unchecked. No measured shift was compared for Cs. No measured shift was compared for Hg.", "limits": "There is no silicon channel, gate metal or fixed charge, and the layer was put at the interface by hand. The potentials have no explicit long-range electrostatics. PET-MAD's energies favour large dipoles more than r²SCAN's do, so it probably exaggerates differences between layers. The slab's free faces can set its gap. The melt's height is fixed by an assumed volume for each oxide, which the added thickness mostly repeats.", "note": "This is one small glass. Its step scatters from glass to glass by 0.6 to 1.2 V, depending on the layer, so only the mean of many is a prediction. A state's shares are as the DFT code divides it among the atoms, and another division would give other shares.", "zero_of_the_shifts": "The blank only adds HfO₂ to HfO₂, which should shift nothing, yet its vacuum step lies 0.26 ± 0.05 V from that of the stack with no layer, for an unknown cause. So the zero of these shifts is unsure by about that much, and those from the blank were mostly more negative than the measured ones.", "threshold_shift_of_all_cells_V": {"mean": -1.656, "standard_error": 0.107, "cells": 99, "mean_from_the_stack_with_no_layer": -1.392}, "r2SCAN": {"vacuum_step_hafnia_less_silica_eV": 2.302, "slab_gap_eV": 1.444, "highest_filled_state_shares": {"O": 0.8, "Si": 0.0, "Hf": 0.04, "Hg": 0.15, "Cs": 0.01}, "lowest_empty_state_shares": {"O": 0.66, "Si": 0.3, "Hf": 0.0, "Hg": 0.02, "Cs": 0.02}, "threshold_shift_V": -3.186, "largest_force_left_eV_per_angstrom": 0.073, "dopants": {"Cs": {"effective_coordination_number": 4.11, "oxygen_bond_angstrom": 2.952, "share_of_its_oxygens_on_Si": 0.25, "share_of_its_oxygens_on_Hf": 0.62}, "Hg": {"effective_coordination_number": 3.12, "oxygen_bond_angstrom": 2.358, "share_of_its_oxygens_on_Si": 0.07, "share_of_its_oxygens_on_Hf": 0.79}}, "Si_O_Si_bridges": 48, "oxygens_on_one_Si": 0, "O_O_bonds": 1}, "structure_from_the_learned_potentials": {"cell_angstrom": [10.5, 10.5, 30.0], "elements": "O Si O O O O Si O O O Si O O Si O O Si Si Si O O Si O O O Si Si O Si O O O Si O O Si Si O O Si O Si O Si O O O O Si Si O O Si O O Si O O Si O O O O O O O Si O O O Si O O O Hf O O O O O Hf O O Hf O O Hf O O O Hf O O O Hf O O O Hf O Hf O O O O O O O O O O O Hf O O Hf Hf Hf O O Hf O O Hf Hf Hf Hf Hf Hf Hf O O O Hf Hf Hf O O O O O O Hf O O Hg O O O O Hg O Hg Cs Cs Hg Cs Cs", "tags": "01001000101100110111010010110011010010011000100000010010000101110110111111221222111211221221211221211122211212222211212222212122211111112111121211111111111111", "positions_angstrom": [[7.891, 5.193, 6.485], [9.334, 1.798, 10.558], [6.822, 0.282, 8.215], [1.609, 0.13, 8.166], [1.861, 1.57, 10.465], [0.536, 1.276, 6.044], [8.693, 3.921, 7.149], [8.406, 7.182, 8.186], [3.482, 9.017, 12.139], [0.491, 7.145, 8.079], [8.806, 4.683, 10.249], [7.809, 1.716, 10.043], [2.058, 3.404, 5.535], [9.74, 7.282, 9.125], [9.674, 6.096, 10.297], [7.079, 8.934, 10.093], [4.563, 2.6, 8.424], [2.366, 7.988, 11.554], [3.279, 5.109, 11.621], [7.297, 5.012, 10.777], [5.439, 8.671, 7.918], [9.959, 9.354, 11.348], [3.94, 5.146, 5.396], [1.858, 6.798, 5.806], [3.048, 5.232, 10.022], [4.308, 0.776, 6.095], [6.028, 5.982, 11.113], [0.886, 8.677, 11.879], [6.03, 9.64, 9.069], [7.02, 7.79, 6.012], [6.013, 9.763, 12.347], [3.949, 1.11, 12.073], [7.302, 1.797, 8.481], [9.845, 8.734, 9.854], [4.41, 7.724, 5.651], [0.564, 7.515, 6.482], [7.095, 8.709, 11.698], [9.622, 7.086, 5.855], [4.414, 2.258, 5.346], [3.164, 2.233, 11.177], [9.809, 0.5, 11.473], [1.221, 1.483, 8.968], [6.127, 2.892, 8.522], [3.434, 6.524, 6.132], [4.872, 5.214, 11.977], [3.928, 3.719, 7.469], [5.436, 10.142, 5.738], [4.317, 1.161, 7.687], [8.194, 6.815, 6.606], [3.628, 3.622, 5.88], [8.135, 2.38, 7.197], [1.791, 1.408, 14.846], [0.884, 2.815, 6.464], [3.536, 6.479, 7.742], [10.137, 1.554, 9.191], [1.424, 10.497, 6.544], [8.848, 4.271, 8.71], [2.868, 0.084, 5.807], [5.616, 8.594, 6.302], [9.461, 3.386, 11.086], [0.703, 9.109, 6.225], [6.623, 7.193, 12.025], [2.798, 3.597, 12.039], [4.823, 10.155, 10.052], [10.112, 3.799, 6.376], [4.09, 2.667, 9.95], [3.661, 6.566, 9.313], [1.507, 2.741, 7.981], [5.232, 6.606, 9.827], [8.652, 8.831, 12.209], [4.561, 10.146, 11.661], [2.774, 7.783, 9.987], [2.132, 8.452, 18.677], [7.947, 9.063, 19.484], [10.054, 0.695, 23.124], [8.307, 10.078, 22.837], [8.304, 3.721, 18.724], [6.555, 9.756, 24.649], [8.306, 7.355, 22.645], [8.302, 2.105, 22.638], [9.991, 4.917, 19.129], [4.482, 3.523, 18.685], [8.41, 1.032, 18.914], [4.804, 8.609, 24.226], [10.078, 6.143, 21.013], [10.023, 0.923, 20.982], [1.303, 8.611, 24.23], [1.303, 4.832, 22.84], [4.607, 0.934, 18.966], [4.804, 10.079, 22.834], [8.303, 3.356, 24.224], [6.472, 3.424, 20.682], [8.304, 4.83, 22.838], [1.201, 6.173, 19.117], [8.457, 7.453, 20.551], [3.055, 2.064, 24.593], [3.058, 7.315, 24.602], [8.509, 6.333, 18.968], [6.554, 5.944, 23.128], [3.02, 0.936, 21.016], [9.903, 10.132, 19.228], [5.04, 8.964, 19.336], [4.802, 4.831, 22.838], [6.551, 7.316, 24.597], [6.553, 2.064, 24.591], [2.942, 3.44, 20.685], [10.007, 3.443, 20.627], [4.8, 7.356, 22.642], [3.061, 6.13, 20.922], [4.802, 2.105, 22.638], [10.05, 2.062, 24.596], [1.303, 10.08, 22.837], [3.053, 0.695, 23.122], [1.3, 7.358, 22.647], [1.224, 3.58, 18.774], [8.223, 2.385, 20.468], [8.305, 8.608, 24.228], [3.024, 4.842, 19.095], [3.052, 9.757, 24.65], [1.3, 2.107, 22.64], [4.802, 3.356, 24.223], [10.056, 9.755, 24.653], [10.051, 7.313, 24.606], [1.427, 7.531, 20.572], [10.053, 5.946, 23.131], [1.228, 2.257, 20.435], [1.302, 3.358, 24.226], [6.556, 0.693, 23.122], [3.052, 5.946, 23.13], [6.493, 10.41, 18.953], [1.297, 0.614, 19.069], [1.269, 7.956, 15.39], [6.539, 0.92, 20.896], [0.981, 7.297, 17.289], [4.734, 7.379, 20.51], [4.733, 2.392, 20.441], [6.553, 4.504, 24.651], [6.577, 6.663, 21.003], [10.261, 8.685, 20.572], [10.257, 5.72, 17.024], [3.066, 8.72, 21.01], [10.053, 4.503, 24.654], [3.147, 10.06, 19.511], [3.052, 4.504, 24.653], [2.616, 5.511, 17.075], [6.503, 4.892, 18.829], [6.549, 0.001, 17.049], [0.756, 2.305, 15.334], [2.483, 6.452, 12.235], [10.194, 8.867, 17.654], [4.48, 9.026, 15.359], [4.736, 6.119, 18.944], [1.448, 9.931, 15.237], [8.478, 2.058, 16.271], [10.314, 5.983, 13.808], [1.619, 3.948, 16.273], [4.516, 2.0, 16.252], [7.617, 7.738, 16.65]]}, "structure_after_r2SCAN": {"cell_angstrom": [10.5, 10.5, 30.0], "elements": "O Si O O O O Si O O O Si O O Si O O Si Si Si O O Si O O O Si Si O Si O O O Si O O Si Si O O Si O Si O Si O O O O Si Si O O Si O O Si O O Si O O O O O O O Si O O O Si O O O Hf O O O O O Hf O O Hf O O Hf O O O Hf O O O Hf O O O Hf O Hf O O O O O O O O O O O Hf O O Hf Hf Hf O O Hf O O Hf Hf Hf Hf Hf Hf Hf O O O Hf Hf Hf O O O O O O Hf O O Hg O O O O Hg O Hg Cs Cs Hg Cs Cs", "tags": "01001000101100110111010010110011010010011000100000010010000101110110111111221222111211221221211221211122211212222211212222212122211111112111121211111111111111", "positions_angstrom": [[7.891, 5.193, 6.485], [9.346, 1.796, 10.552], [6.822, 0.282, 8.215], [1.609, 0.13, 8.166], [1.854, 1.571, 10.456], [0.536, 1.276, 6.044], [8.693, 3.921, 7.149], [8.406, 7.182, 8.186], [3.518, 8.986, 12.112], [0.491, 7.145, 8.079], [8.816, 4.681, 10.252], [7.821, 1.727, 10.029], [2.058, 3.404, 5.535], [9.74, 7.282, 9.125], [9.684, 6.09, 10.271], [7.084, 8.924, 10.07], [4.563, 2.6, 8.424], [2.381, 7.968, 11.567], [3.283, 5.097, 11.628], [7.307, 5.001, 10.771], [5.439, 8.671, 7.918], [9.976, 9.348, 11.331], [3.94, 5.146, 5.396], [1.858, 6.798, 5.806], [3.072, 5.204, 10.015], [4.308, 0.776, 6.095], [6.034, 5.973, 11.103], [0.912, 8.689, 11.78], [6.03, 9.64, 9.069], [7.02, 7.79, 6.012], [6.045, 9.775, 12.32], [3.966, 1.094, 12.052], [7.302, 1.797, 8.481], [9.821, 8.741, 9.824], [4.41, 7.724, 5.651], [0.564, 7.515, 6.482], [7.11, 8.711, 11.681], [9.622, 7.086, 5.855], [4.414, 2.258, 5.346], [3.159, 2.216, 11.193], [9.809, 0.493, 11.441], [1.221, 1.483, 8.968], [6.127, 2.892, 8.522], [3.434, 6.524, 6.132], [4.888, 5.198, 11.961], [3.928, 3.719, 7.469], [5.436, 10.142, 5.738], [4.317, 1.161, 7.687], [8.194, 6.815, 6.606], [3.628, 3.622, 5.88], [8.135, 2.38, 7.197], [1.741, 1.569, 14.304], [0.884, 2.815, 6.464], [3.536, 6.479, 7.742], [10.133, 1.56, 9.167], [1.424, 10.497, 6.544], [8.848, 4.271, 8.71], [2.868, 0.084, 5.807], [5.616, 8.594, 6.302], [9.47, 3.382, 11.067], [0.703, 9.109, 6.225], [6.632, 7.193, 11.994], [2.819, 3.585, 12.031], [4.83, 10.148, 10.046], [10.112, 3.799, 6.376], [4.075, 2.636, 9.937], [3.668, 6.547, 9.323], [1.507, 2.741, 7.981], [5.252, 6.572, 9.796], [8.663, 8.829, 12.179], [4.577, 10.129, 11.669], [2.79, 7.762, 9.983], [1.984, 8.643, 18.06], [7.767, 9.256, 18.867], [9.858, 0.898, 22.529], [8.11, 10.282, 22.242], [8.123, 3.924, 18.116], [6.358, 9.96, 24.053], [8.109, 7.558, 22.05], [8.105, 2.309, 22.042], [9.809, 5.118, 18.575], [4.263, 3.717, 18.109], [8.219, 1.235, 18.317], [4.607, 8.812, 23.631], [9.882, 6.34, 20.408], [9.832, 1.121, 20.372], [1.106, 8.814, 23.634], [1.106, 5.036, 22.244], [4.436, 1.131, 18.351], [4.607, 10.283, 22.239], [8.107, 3.56, 23.628], [6.273, 3.624, 20.062], [8.108, 5.033, 22.242], [1.009, 6.387, 18.515], [8.265, 7.649, 19.956], [2.858, 2.267, 23.998], [2.862, 7.518, 24.007], [8.348, 6.556, 18.357], [6.357, 6.147, 22.533], [2.833, 1.147, 20.402], [9.715, 10.337, 18.648], [4.882, 9.164, 18.748], [4.605, 5.035, 22.243], [6.354, 7.519, 24.001], [6.356, 2.268, 23.996], [2.74, 3.654, 20.112], [9.806, 3.643, 20.039], [4.603, 7.56, 22.047], [2.866, 6.343, 20.322], [4.605, 2.309, 22.042], [9.854, 2.266, 24.001], [1.106, 10.284, 22.241], [2.857, 0.898, 22.527], [1.104, 7.562, 22.052], [1.027, 3.785, 18.187], [8.023, 2.589, 19.887], [8.108, 8.812, 23.633], [2.823, 5.045, 18.553], [2.856, 9.96, 24.054], [1.104, 2.311, 22.044], [4.606, 3.56, 23.628], [9.859, 9.958, 24.057], [9.854, 7.516, 24.01], [1.242, 7.741, 19.996], [9.856, 6.15, 22.536], [1.037, 2.449, 19.851], [1.105, 3.562, 23.63], [6.359, 0.896, 22.526], [2.856, 6.15, 22.535], [6.322, 10.613, 18.377], [1.109, 0.806, 18.472], [1.061, 8.092, 14.762], [6.352, 1.112, 20.282], [0.809, 7.524, 16.721], [4.546, 7.581, 19.922], [4.536, 2.588, 19.855], [6.356, 4.708, 24.056], [6.387, 6.865, 20.385], [10.074, 8.878, 19.955], [10.09, 5.948, 16.398], [2.872, 8.936, 20.406], [9.856, 4.707, 24.058], [2.966, 10.268, 18.906], [2.855, 4.708, 24.058], [2.472, 5.67, 16.486], [6.315, 5.111, 18.207], [6.39, 0.189, 16.444], [0.677, 2.488, 14.697], [2.493, 6.435, 12.211], [10.043, 9.109, 17.018], [4.208, 9.353, 15.663], [4.532, 6.325, 18.351], [1.36, 10.093, 14.752], [8.433, 2.247, 15.75], [10.012, 5.97, 13.646], [1.509, 4.091, 15.721], [4.512, 2.357, 15.697], [7.523, 7.948, 16.058]]}, "run_times": ["melt and quench of 2 cells with the learned potential PET-MAD, 64 runs (158 atoms): 2,548 to 8,130 s each on 4 vCPUs (AMD EPYC, Intel Xeon).", "r²SCAN relaxation, 119 runs (158 atoms): 164 to 1,508 s each on 16 vCPUs (AMD EPYC, Intel Xeon).", "HSE06 single point, 3 runs (158 atoms): 474 to 675 s each on 16 vCPUs (AMD EPYC)."]}